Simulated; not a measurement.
{"formula": "Pb3Mn3(TeO6)(PO4)2", "space_group": "P321", "property": "a calculation that gave no result", "of": {"calculation": "magnetocrystalline anisotropy", "settings": {"functional": "r2SCAN", "self-consistent": false}}, "method": {"name": "magnetocrystalline anisotropy, for the crystal as relaxed in r²SCAN+U (U = 1.7 eV on Mn)", "program": "dft"}, "notes": ["The remaining notes are on the crystal's structure and ground state.", "In our tests on oxides, the gap in r²SCAN with a U missed measured ones by 0.5 eV on average, and was about as often too wide as too narrow.", "With spin–orbit coupling a gap in r²SCAN+U is usually too narrow, so it needn't be nearer the real one than the gap without.", "r²SCAN+U can choose the wrong magnetic order, or give one to a crystal that really has none."], "caution": "The crystal's structure or ground state is in some doubt; see the notes after the results.", "structure": {"cell": {"a": 8.538, "c": 5.342}, "sites": [["Pb", "3e", 0.3981, 0, 0], ["Mn", "3f", 0.7471, 0, 0.5], ["P", "2d", "1/3", "2/3", 0.439], ["Te", "1a", 0, 0, 0], ["O", "2d", "1/3", "2/3", 0.7243], ["O", "6g", 0.0874, 0.2125, 0.7933], ["O", "6g", 0.2121, 0.7379, 0.329]], "relaxed_in": "r²SCAN+U (U = 1.7 eV on Mn)", "starting_structure": "a calculated one from the Materials Project"}, "ground_state": {"method": "r²SCAN+U", "program": "dft", "energy_above_hull_meV_per_atom": 5, "magnetic_order": "ferrimagnetic", "kind_of_order_is_decided_in_this_method": false}, "notes_on_the_results": {"notes": ["The anisotropy is not settled, since the spins' response to spin–orbit coupling comes out unstable. An unstable response may be the method's fault, or the calculated collinear order may be no minimum.", "The remaining notes are on the crystal's structure and ground state.", "The magnetic order is undecided, since the lowest states are too close to rank with confidence.", "The gap depends on the order: in r²SCAN+U and on the same k-points, another state, with opposed spins and no net moment, has a gap that is 0.08 eV wider."]}, "run_times": {"this_calculation": ["r²SCAN single point with force-theorem magnetic anisotropy, stopped by an error, 3 runs (23 atoms, 36 k-points, spin-polarised): 78 s to 1.7 min each on 16 vCPUs (AMD EPYC), summing to 4.5 min."]}}